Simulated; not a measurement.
{"formula": "Pt2GaCrO8", "space_group": "Cmmm", "property": "magnetic ordering temperature, exchange couplings and magnons", "method": {"name": "r²SCAN linear response, with a classical Monte Carlo", "program": "The DFT code and UppASD 6.0.2"}, "notes": ["The spins are turned slightly, with all the electrons free to relax, and the energy is mapped on E = −Σ J e·e over pairs of unit vectors, so a positive J favours parallel spins.", "The Curie–Weiss temperature is much rougher than an ordering temperature, and can have the wrong sign where couplings compete.", "A coupling's neighbours are the number of such pairs that an atom of its first site has, on average.", "The values leave out spin–orbit coupling.", "The remaining notes are on the crystal's structure and ground state.", "Without a U, r²SCAN can turn an insulating oxide or halide with moments into a metal.", "r²SCAN can give a metal moments that are too large, or that the real one lacks, and can choose the wrong order."], "caution": "Some of these results are doubtful; see the notes after them.", "values": {"curie_temperature_K": 74, "mean_field_temperature_K": 142, "curie_weiss_temperature_K": 142, "model_keeps_the_order": true, "magnon_bandwidth_meV": 117, "mean_spins_with_what_they_induce_μB": {"Cr": 1.14}, "chief_couplings": [{"pair": "Cr–Cr", "distance_Å": 4.49, "neighbours": 4, "J_meV": 2.9}, {"pair": "Cr–Cr", "distance_Å": 6.11, "neighbours": 2, "J_meV": -0.8}, {"pair": "Cr–Cr", "distance_Å": 6.32, "neighbours": 2, "J_meV": 13.6}, {"pair": "Cr–Cr", "distance_Å": 6.38, "neighbours": 2, "J_meV": -0.9}, {"pair": "Cr–Cr", "distance_Å": 7.58, "neighbours": 8, "J_meV": 0.31}, {"pair": "Cr–Cr", "distance_Å": 8.83, "neighbours": 4, "J_meV": 0.36}]}, "structure": {"cell": {"a": 6.321, "b": 6.376, "c": 6.112}, "sites": [["Pt", "4k", 0, 0, 0.2512], ["Ga", "2b", 0.5, 0, 0], ["Cr", "2c", 0.5, 0, 0.5], ["O", "4i", 0, 0.1949, 0], ["O", "4j", 0, 0.2005, 0.5], ["O", "8o", 0.311, 0, 0.2567]], "relaxed_in": "r²SCAN", "starting_structure": "a calculated one, made by putting other elements into a structure from the Materials Project or the Crystallography Open Database and relaxing it with the learned potential PET-OMat"}, "ground_state": {"method": "r²SCAN", "program": "dft", "energy_above_hull_meV_per_atom": 25, "magnetic_order": "ferromagnetic"}, "notes_on_the_results": {"notes": ["An oxide or a halide without a gap is often a false metal, whose couplings can be far from the real crystal's.", "In this calculation it is a metal. The moment on Pt (0.14 μB) counts as induced, and not as a spin. Induced moments are by Hirshfeld's partitioning.", "All of one atom's couplings add up to: Cr +36.8 meV. The model fades them out between 12 and 24 Å, and each sum is of the faded ones, though the chief couplings are given whole.", "In the model this order is stable against every small turn, so no spiral, canting or other order lies lower.", "Moments this small change their size as they turn, which the model leaves out, so the temperatures may be wrong by a factor of two or more.", "The magnons are from linear spin-wave theory without anisotropy, and the stiffness D of ħω = Dq² is 201 meV Å², the geometric mean of three principal values that run from 71 to 940. That is an exchange stiffness A of 0.75 pJ/m. But the long waves depend too much on distant couplings for that to be given as a value. The higher magnons would be broadened by the electrons' spin flips. The model holds these small moments at a fixed size, so its magnons may be far off.", "The response is on a k-mesh of 864 points, with a smearing of 0.1 eV.", "A metal's distant couplings converge slowly. In our test on 142 metals of up to 16 atoms, by the force theorem, a k-mesh 1.5 times as fine, with the couplings faded out by 36 Å, changed the mean-field temperature by a median 1%. It changed those stiffnesses and magnon speeds that we would give as values by a median 3%, and one in ten by over 14%, and it reversed the order's stability against small turns in 9 of the metals."]}, "run_times": {"this_property": ["r²SCAN single point (12 atoms, 108 k-points, spin-polarised, light settings): 9 s on 4 vCPUs (AMD EPYC).", "r²SCAN single point with exchange couplings (12 atoms, 864 k-points, spin-polarised): 4.4 min on 8 vCPUs (Intel Xeon).", "UppASD, classical Heisenberg Monte Carlo temperature scan with the model's ground state and spin waves (1 spin and 239 couplings per cell, supercells of some thousands of spins): 3.2 min on 2 vCPUs (AMD EPYC).", "Together these used 42 vCPU-minutes."]}}